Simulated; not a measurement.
{"material": "amorphous SiO₂/largely crystalline HfO₂ with an oxide layer of Sr", "family": "dipole layers between amorphous silica and largely crystalline hafnia", "design": {"dopant": "Sr", "codopant": null, "share": 50}, "added_cations_1e14_per_cm2": {"Sr": 7.26}, "method": "Learned potentials made this structure. NEP89 quenched the two films, and PET-MAD relaxed them, and then, with every mass set to 25 u, melted the middle of the stack at 5000 K, held it at 3200 K for 4.5 ps, cooled it to 1400 K in 9 ps and then to 100 K, and relaxed it. r²SCAN at 500 eV (PAW, Γ point, dipole correction) then relaxed it for up to 12 steps, towards 0.12 eV/Å. Atoms tagged 0 stayed where the potentials put them, and those tagged 2 moved as one body. The undoped stacks' and crystalline oxides' values were calculated beforehand in the DFT code, with the same PAW files. A threshold shift is the vacuum step of a blank, which is the same stack with a layer of HfO₂, less this stack's.", "check_against_measurements": "This method missed its check: for six elements, differences between mean shifts were 0.32 V off, where 0.25 was allowed and predicting no change gives 0.44. That supports a large change's direction, and not its size. The other quantities are unchecked. Measured with Sr alone, in other stacks: the most negative of five caps of unknown dose (Kirsch et al., Applied Physics Letters, 2008), whose shifts were 0.25 to 0.6 V in size (Sivasubramani et al., VLSI Symposium 2007).", "limits": "There is no silicon channel, gate metal or fixed charge, and the layer was put at the interface by hand. The potentials have no explicit long-range electrostatics. PET-MAD's energies favour large dipoles more than r²SCAN's do, so it probably exaggerates differences between layers. The slab's free faces can set its gap. The melt's height is fixed by an assumed volume for each oxide, which the added thickness mostly repeats.", "note": "This is one small glass. Its step scatters from glass to glass by 0.6 to 1.2 V, depending on the layer, so only the mean of many is a prediction. A state's shares are as the DFT code divides it among the atoms, and another division would give other shares.", "zero_of_the_shifts": "The blank only adds HfO₂ to HfO₂, which should shift nothing, yet its vacuum step lies 0.26 ± 0.05 V from that of the stack with no layer, for an unknown cause. So the zero of these shifts is unsure by about that much, and those from the blank were mostly more negative than the measured ones.", "threshold_shift_of_all_cells_V": {"mean": -1.185, "standard_error": 0.085, "cells": 127, "mean_from_the_stack_with_no_layer": -0.909}, "r2SCAN": {"vacuum_step_hafnia_less_silica_eV": -0.964, "slab_gap_eV": 4.389, "highest_filled_state_shares": {"Si": 0.04, "O": 0.93, "Hf": 0.0, "Sr": 0.02}, "lowest_empty_state_shares": {"Si": 0.03, "O": 0.49, "Hf": 0.41, "Sr": 0.07}, "threshold_shift_V": -0.868, "largest_force_left_eV_per_angstrom": 0.812, "dopants": {"Sr": {"effective_coordination_number": 5.02, "oxygen_bond_angstrom": 2.509, "share_of_its_oxygens_on_Si": 0.66, "share_of_its_oxygens_on_Hf": 0.38}}, "Si_O_Si_bridges": 42, "oxygens_on_one_Si": 12, "O_O_bonds": 0}, "structure_from_the_learned_potentials": {"cell_angstrom": [10.5, 10.5, 29.0], "elements": "Si O O O O Si O Si O O O O O O O O Si O O O O Si Si O Si Si Si Si O O O O O O O O O Si O O O Si Si O O O Si O Si Si Si Si O O Si O O O O O O O Si Si O O Si Si O Si O O Hf O O O Hf O O Hf O Hf Hf Hf O O O Hf Hf Hf O O O O O O O O O O O Hf O Hf Hf O O O Hf Hf O Hf O Hf O O O O O Hf Hf O O O O O Hf O O O O Hf Hf O Hf O O O O O O O Hf Hf O Sr O O Sr O Sr O O Sr Sr Sr O O Sr Sr", "tags": "1111100110011010000000000111011101111111110010011001101101101011000000012121111111212112121212121221222211211111112122222122211122122111222212221111111111111111", "positions_angstrom": [[0.843, 10.224, 11.525], [9.734, 4.519, 14.275], [7.281, 0.132, 13.932], [2.495, 6.993, 11.712], [3.989, 0.09, 10.27], [8.188, 0.898, 6.774], [1.486, 5.811, 5.125], [3.722, 0.579, 11.77], [10.255, 6.701, 11.018], [5.612, 6.841, 7.121], [10.018, 4.666, 8.384], [8.039, 1.981, 10.34], [0.828, 2.634, 13.82], [2.063, 1.444, 7.745], [8.814, 8.97, 10.305], [3.98, 1.221, 5.796], [5.26, 0.381, 6.367], [0.76, 6.857, 7.44], [5.217, 0.581, 7.967], [10.128, 4.132, 5.878], [8.543, 2.496, 7.1], [6.962, 6.324, 7.92], [1.515, 7.2, 6.034], [6.756, 0.891, 5.962], [4.861, 9.972, 9.075], [1.286, 6.1, 11.249], [9.56, 1.949, 10.689], [8.013, 9.813, 15.144], [9.312, 0.175, 5.799], [5.149, 4.49, 11.838], [6.488, 5.694, 9.322], [1.085, 4.937, 12.456], [3.102, 7.544, 6.248], [7.409, 5.615, 14.248], [4.862, 10.477, 12.759], [2.265, 0.01, 12.323], [6.245, 9.371, 9.719], [0.064, 3.762, 12.996], [1.326, 10.206, 9.968], [0.0, 1.796, 9.32], [6.039, 2.344, 13.131], [8.454, 4.884, 15.311], [1.259, 4.335, 5.838], [4.125, 8.691, 8.382], [1.591, 5.524, 9.737], [7.865, 5.227, 7.054], [2.407, 1.551, 6.114], [8.169, 7.41, 12.359], [9.414, 8.004, 11.471], [0.943, 5.465, 8.261], [9.067, 4.085, 7.133], [7.75, 9.146, 9.081], [9.54, 10.216, 15.409], [0.387, 9.993, 7.664], [7.265, 7.198, 13.747], [6.504, 7.882, 18.108], [1.448, 0.438, 5.418], [10.248, 0.884, 11.721], [4.015, 3.672, 14.166], [7.754, 7.709, 8.352], [9.721, 3.356, 11.661], [8.077, 10.421, 8.119], [5.835, 0.849, 13.794], [4.698, 3.286, 12.763], [0.643, 8.482, 5.481], [5.111, 9.277, 6.042], [0.287, 9.986, 6.04], [4.492, 8.036, 6.926], [2.027, 2.975, 5.381], [0.948, 0.635, 8.665], [1.867, 4.512, 7.341], [3.701, 2.182, 11.981], [8.554, 9.78, 22.337], [1.263, 4.622, 18.197], [4.673, 9.773, 23.823], [8.677, 1.118, 18.141], [10.181, 1.026, 19.714], [2.341, 9.68, 16.299], [0.972, 1.051, 18.068], [2.426, 6.332, 18.31], [7.993, 3.456, 16.031], [5.076, 7.975, 19.706], [0.719, 1.019, 23.434], [2.304, 9.841, 18.293], [7.439, 1.031, 22.054], [8.896, 6.355, 20.154], [9.055, 8.105, 18.153], [5.971, 1.026, 23.447], [7.79, 6.27, 18.409], [3.311, 6.264, 22.343], [3.588, 9.772, 20.196], [1.864, 9.766, 23.861], [6.525, 4.618, 18.054], [4.673, 6.268, 23.825], [3.693, 6.242, 20.078], [1.866, 6.264, 23.862], [3.783, 8.116, 18.208], [7.118, 6.28, 23.875], [1.868, 2.765, 23.861], [2.194, 2.785, 16.377], [4.723, 4.524, 21.86], [0.721, 8.017, 23.438], [4.719, 1.021, 21.862], [0.72, 4.516, 23.437], [2.289, 2.801, 18.354], [0.863, 9.846, 19.915], [4.676, 2.776, 23.816], [0.834, 2.764, 19.915], [7.824, 2.983, 18.435], [10.34, 8.068, 19.778], [1.189, 8.036, 18.199], [4.761, 1.0, 19.804], [3.815, 4.431, 18.088], [10.457, 4.622, 19.823], [9.966, 1.031, 21.85], [3.62, 2.803, 20.199], [9.971, 8.025, 21.854], [4.724, 8.016, 21.865], [9.924, 9.78, 23.808], [5.97, 4.526, 23.449], [8.556, 6.28, 22.343], [6.211, 6.232, 19.934], [7.441, 8.028, 22.057], [7.119, 2.777, 23.869], [7.116, 9.778, 23.866], [8.82, 9.797, 20.156], [5.04, 4.545, 19.658], [6.087, 9.944, 19.542], [2.192, 1.016, 22.046], [9.925, 6.274, 23.816], [6.062, 2.528, 19.318], [8.554, 2.781, 22.338], [3.309, 9.767, 22.344], [3.628, 1.065, 18.175], [7.676, 9.622, 18.35], [0.979, 6.357, 20.008], [9.968, 4.528, 21.854], [2.197, 8.015, 22.053], [7.441, 4.533, 22.059], [2.193, 4.516, 22.048], [8.75, 2.722, 20.219], [9.927, 2.776, 23.81], [5.972, 8.024, 23.452], [3.309, 2.768, 22.339], [0.088, 8.927, 12.176], [7.347, 4.15, 10.898], [8.777, 6.024, 16.409], [7.1, 9.998, 16.47], [0.141, 8.06, 16.027], [5.721, 7.523, 13.581], [4.425, 8.339, 15.857], [5.004, 0.963, 15.157], [2.505, 6.58, 16.316], [5.178, 3.228, 16.203], [2.073, 4.738, 14.948], [4.807, 6.819, 11.255], [8.043, 8.2, 14.794], [9.084, 4.506, 18.403], [2.597, 1.074, 14.762], [10.134, 1.942, 15.987]]}, "structure_after_r2SCAN": {"cell_angstrom": [10.5, 10.5, 29.0], "elements": "Si O O O O Si O Si O O O O O O O O Si O O O O Si Si O Si Si Si Si O O O O O O O O O Si O O O Si Si O O O Si O Si Si Si Si O O Si O O O O O O O Si Si O O Si Si O Si O O Hf O O O Hf O O Hf O Hf Hf Hf O O O Hf Hf Hf O O O O O O O O O O O Hf O Hf Hf O O O Hf Hf O Hf O Hf O O O O O Hf Hf O O O O O Hf O O O O Hf Hf O Hf O O O O O O O Hf Hf O Sr O O Sr O Sr O O Sr Sr Sr O O Sr Sr", "tags": "1111100110011010000000000111011101111111110010011001101101101011000000012121111111212112121212121221222211211111112122222122211122122111222212221111111111111111", "positions_angstrom": [[0.866, 10.293, 11.526], [9.6, 4.896, 13.651], [7.352, 0.592, 13.52], [2.446, 7.272, 11.633], [4.051, 0.033, 10.337], [8.188, 0.898, 6.774], [1.486, 5.811, 5.125], [3.676, 0.653, 11.762], [10.272, 6.832, 10.875], [5.612, 6.841, 7.121], [10.018, 4.666, 8.384], [8.033, 1.872, 10.319], [0.811, 2.939, 13.626], [2.063, 1.444, 7.745], [8.822, 9.051, 10.275], [3.98, 1.221, 5.796], [5.26, 0.381, 6.367], [0.76, 6.857, 7.44], [5.217, 0.581, 7.967], [10.128, 4.132, 5.878], [8.543, 2.496, 7.1], [6.962, 6.324, 7.92], [1.515, 7.2, 6.034], [6.756, 0.891, 5.962], [4.861, 9.972, 9.075], [1.325, 6.308, 11.106], [9.562, 1.965, 10.605], [7.99, 10.18, 14.736], [9.312, 0.175, 5.799], [4.823, 4.587, 11.16], [6.517, 5.716, 9.311], [1.186, 5.057, 12.175], [3.102, 7.544, 6.248], [7.275, 5.917, 14.26], [4.755, 10.826, 12.961], [2.264, 0.052, 12.349], [6.24, 9.348, 9.694], [0.07, 3.976, 12.682], [1.367, 10.254, 9.973], [-0.032, 1.786, 9.233], [5.966, 2.692, 12.506], [8.69, 5.334, 14.949], [1.259, 4.335, 5.838], [4.125, 8.691, 8.382], [1.698, 5.669, 9.653], [7.865, 5.227, 7.054], [2.407, 1.551, 6.114], [8.279, 7.552, 12.395], [9.45, 8.103, 11.423], [0.943, 5.465, 8.261], [9.067, 4.085, 7.133], [7.749, 9.151, 9.064], [9.578, 10.307, 14.781], [0.387, 9.993, 7.664], [7.113, 7.423, 13.532], [6.857, 8.564, 17.719], [1.448, 0.438, 5.418], [10.311, 0.988, 11.688], [3.96, 4.074, 13.66], [7.754, 7.709, 8.352], [9.771, 3.452, 11.367], [8.077, 10.421, 8.119], [5.957, 1.403, 13.547], [4.492, 3.522, 12.259], [0.643, 8.482, 5.481], [5.111, 9.277, 6.042], [0.287, 9.986, 6.04], [4.492, 8.036, 6.926], [2.027, 2.975, 5.381], [0.948, 0.635, 8.665], [1.867, 4.512, 7.341], [3.499, 2.263, 11.76], [8.969, 10.455, 21.874], [1.597, 5.279, 17.762], [5.088, 10.448, 23.36], [9.029, 1.744, 17.742], [10.549, 1.674, 19.263], [2.566, 10.277, 15.842], [1.287, 1.649, 17.603], [2.768, 6.963, 17.894], [8.36, 3.93, 15.772], [5.407, 8.666, 19.224], [1.134, 1.694, 22.971], [2.646, 10.463, 17.853], [7.854, 1.706, 21.591], [9.26, 7.043, 19.731], [9.39, 8.72, 17.689], [6.386, 1.701, 22.985], [8.102, 6.946, 18.044], [3.726, 6.939, 21.88], [3.972, 10.408, 19.72], [2.279, 10.441, 23.399], [6.861, 5.309, 17.584], [5.088, 6.943, 23.362], [4.066, 6.912, 19.608], [2.281, 6.939, 23.399], [4.127, 8.754, 17.693], [7.534, 6.955, 23.413], [2.284, 3.44, 23.398], [2.422, 3.453, 15.988], [5.138, 5.199, 21.397], [1.137, 8.692, 22.976], [5.135, 1.696, 21.399], [1.136, 5.192, 22.974], [2.634, 3.446, 17.915], [1.246, 10.48, 19.463], [5.092, 3.451, 23.354], [1.218, 3.402, 19.452], [8.173, 3.644, 17.954], [10.702, 8.708, 19.316], [1.537, 8.653, 17.746], [5.128, 1.676, 19.329], [4.157, 5.092, 17.631], [10.793, 5.25, 19.355], [10.381, 1.706, 21.387], [4.011, 3.483, 19.741], [10.386, 8.7, 21.392], [5.139, 8.691, 21.402], [10.339, 10.455, 23.345], [6.385, 5.201, 22.987], [8.972, 6.955, 21.88], [6.58, 6.89, 19.5], [7.857, 8.703, 21.594], [7.534, 3.453, 23.407], [7.531, 10.453, 23.404], [9.212, 10.44, 19.709], [5.403, 5.192, 19.192], [6.451, 10.627, 19.133], [2.608, 1.692, 21.583], [10.34, 6.95, 23.353], [6.43, 3.2, 18.865], [8.97, 3.456, 21.876], [3.724, 10.442, 21.882], [3.926, 1.7, 17.745], [8.024, 10.274, 17.951], [1.34, 6.996, 19.566], [10.383, 5.203, 21.391], [2.612, 8.69, 21.59], [7.856, 5.208, 21.596], [2.608, 5.191, 21.585], [9.168, 3.419, 19.744], [10.342, 3.451, 23.347], [6.387, 8.699, 22.989], [3.724, 3.443, 21.876], [0.105, 9.003, 12.16], [7.221, 4.021, 10.803], [9.29, 6.563, 15.776], [7.408, 10.756, 16.123], [0.5, 8.52, 15.575], [5.616, 7.524, 13.047], [4.462, 8.793, 15.206], [5.416, 1.917, 14.964], [2.793, 7.124, 15.852], [5.538, 4.294, 15.575], [2.078, 5.267, 14.58], [4.696, 6.922, 10.806], [7.399, 8.651, 14.585], [9.381, 5.229, 17.968], [2.951, 1.758, 14.544], [10.262, 2.015, 15.597]]}, "run_times": ["melt and quench of 2 cells with the learned potential PET-MAD, 64 runs (160 atoms): 2,060 to 5,392 s each on 4 vCPUs (AMD EPYC, Intel Xeon).", "r²SCAN relaxation, 127 runs (160 atoms): 83 to 706 s each on 16 vCPUs (AMD EPYC, Intel Xeon).", "HSE06 single point, 4 runs (160 atoms): 406 to 810 s each on 16 vCPUs (AMD EPYC, Intel Xeon)."]}